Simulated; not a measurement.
{"formula": "CuPS4", "space_group": "C2/c", "property": "band gap under pressure", "method": {"name": "r²SCAN+rVV10, from cells of slightly less and more volume with the shape and atoms relaxed, at 0 K", "program": "dft", "known_error": "In our tests of r²SCAN on nine mostly stiff crystals without moments, the gap's dE/d ln V was on average 1.0 eV from the measured one and its dE/dP 7 meV per GPa, though a soft crystal's error per GPa can be many times that."}, "notes": ["Its molecules, chains or layers are only weakly bound to one another, so the modulus, and any slope per GPa, is rough.", "The remaining notes are on the crystal's structure and ground state.", "r²SCAN+rVV10 puts Cu's and Ag's filled d levels too high, so such a compound's gap is typically 0.6 to 1.1 eV too narrow, and can close."], "caution": "Some of these results are doubtful; see the notes after them.", "values": {"gap_slope_with_pressure_meV_per_GPa": -109, "gap_slope_with_log_volume_eV": 1.22, "least_direct_gap_slope_with_log_volume_eV": 0.48, "hydrostatic_bulk_modulus_GPa": 11.2}, "structure": {"cell": {"a": 12.118, "b": 8.934, "c": 5.572, "beta": 106.93}, "sites": [["Cu", "4c", 0.25, 0.25, 0], ["P", "4e", 0, 0.7483, 0.25], ["S", "8f", 0.0986, 0.3687, 0.0508], ["S", "8f", 0.1305, 0.1342, 0.6752]], "relaxed_in": "r²SCAN+rVV10", "starting_structure": "a guess, made by putting other elements into another crystal's structure, and relaxing or resizing it with learned potentials"}, "ground_state": {"method": "r²SCAN+rVV10", "program": "dft", "energy_above_hull_meV_per_atom": 51, "band_gap_eV": 0.96, "magnetic_order": "none"}, "notes_on_the_results": {"notes": ["With 2% less and more volume (steps of 0.02 in ln V), and the shape and atoms relaxed, the pressure changes by +0.24 and −0.20 GPa, which is a bulk modulus of 11.2 GPa. Each 1% of volume changes a by 0.12%, b by 0.57% and c by 0.38%, and the angles too.", "The r²SCAN+rVV10 gap changes by −25 meV when squeezed and by +24 meV when stretched, so dE/d ln V is 1.22 eV and dE/dP is −109.3 meV per GPa.", "The least direct gap changes by −9 meV when squeezed and by +10 meV when stretched, so its dE/d ln V is 0.48 eV and its dE/dP is −43.4 meV per GPa.", "A slope of under 1 eV in the volume is within the method's error, so even its sign is unsure.", "The remaining notes are on the crystal's structure and ground state.", "The crystal's relaxation began in space group P-1 with 12 atoms in the primitive cell, and ended within 0.03 Å of the higher symmetry of space group C2/c.", "Learned potentials relaxed some other structures of this formula and put them higher, and DFT didn't calculate them, so one may still be lower."]}, "run_times": {"this_property": ["r²SCAN+rVV10 relaxation in a fixed cell, 11 runs (12 atoms, 168 k-points): from 14 s (3 steps) to 28 s (5 steps) on 16 vCPUs (AMD EPYC), summing to 3.8 min.", "r²SCAN+rVV10 single point with band energies, 3 runs (12 atoms, bands at 85 k-points): from 8 s (90 k-points) to 9 s (80 k-points) on 16 vCPUs (AMD EPYC), summing to 26 s.", "Together these used 68 vCPU-minutes."]}}